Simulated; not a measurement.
{"formula": "Ni5Sb(PO4)6", "space_group": "R3", "property": "effective masses", "method": {"name": "r²SCAN+U without spin–orbit coupling or phonons, as the bare bands' conductivity masses, averaged over each edge's carriers at 300 K", "program": "The DFT code and BoltzTraP2 26.3.1"}, "notes": ["A carrier's mass is the harmonic mean over directions.", "The distance to the next band is the least at one k-point, among the states within 0.1 eV of the edge.", "The moments are held in their order, which a real crystal may have lost at 300 K. Another order, even of nearly the same energy, can halve or double a heavy mass.", "Values are capped at 50 mₑ. A heavier mass is only rough, and the interpolation's noise can make it far too light.", "These masses can depend strongly on the U, and with the same U two codes differed by a quarter in one of our tests. Real carriers in such a crystal may hop as small polarons, which are left out.", "The remaining notes are on the crystal's structure and ground state.", "In our tests on oxides of divalent Mn or Ni, the gap in r²SCAN with a U was mostly too narrow, by up to 1.8 eV.", "r²SCAN+U can choose the wrong magnetic order, or give one to a crystal that really has none."], "caution": "Some of these results are doubtful; see the notes after them.", "values": {"electron_mass_mₑ": 6.2, "electron_masses_by_direction_mₑ": {"in the ab plane": 4.1, "along c": "over 50"}, "electron_density_of_states_mass_mₑ": 4.5, "effective_density_of_conduction_states_at_300_K_per_cm3": 2.4e+20, "distance_to_the_next_conduction_band_of_its_spin_eV": 0.14, "hole_mass_mₑ": 31, "hole_masses_by_direction_mₑ": {"in the ab plane": 21, "along c": "over 50"}, "hole_density_of_states_mass_mₑ": 17, "effective_density_of_valence_states_at_300_K_per_cm3": 1.8e+21, "distance_to_the_next_valence_band_of_its_spin_eV": 0.0}, "structure": {"cell": {"a": 8.526, "c": 20.448}, "sites": [["Ni", "3a", 0, 0, 0], ["Ni", "3a", 0, 0, 0.1352], ["Ni", "3a", 0, 0, 0.3568], ["Ni", "3a", 0, 0, 0.4964], ["Ni", "3a", 0, 0, 0.6374], ["Sb", "3a", 0, 0, 0.8542], ["P", "9b", 0.0069, 0.7067, 0.2442], ["P", "9b", 0.0373, 0.3659, 0.4115], ["O", "9b", 0.0054, 0.8297, 0.5696], ["O", "9b", 0.0255, 0.8427, 0.921], ["O", "9b", 0.0173, 0.8097, 0.3062], ["O", "9b", 0.1354, 0.4701, 0.4752], ["O", "9b", 0.1388, 0.6716, 0.8511], ["O", "9b", 0.1655, 0.4482, 0.3535], ["O", "9b", 0.1614, 0.4876, 0.091], ["O", "9b", 0.1779, 0.4673, 0.733]], "relaxed_in": "r²SCAN+U (U = 2.4 eV on Ni)", "starting_structure": "a calculated one from the Alexandria database"}, "ground_state": {"method": "r²SCAN+U", "program": "dft", "energy_above_hull_meV_per_atom": 115, "magnetic_order": "antiferromagnetic", "kind_of_order_is_decided_in_this_method": false}, "notes_on_the_results": {"notes": ["Electrons: 4.14 mₑ in the ab plane and 7900 along c, with a harmonic mean of 6.21. Their density-of-states mass, with all bands and valleys, is 4.52 mₑ. At the edge's own wavevector, the next band of its spin lies 0.28 eV higher. Among the states within 0.1 eV of the edge, that vertical distance falls to about 0.14 eV.", "Holes: 21.3 mₑ in the ab plane and 850 along c, with a harmonic mean of 31.5. Their density-of-states mass, with all bands and valleys, is 17.0 mₑ. Two bands of one spin meet at the edge, to within 5 meV.", "The gap of these bands, 0.33 eV, is well under HSE06's, 0.88, but HSE06 can overstate the gaps of such compounds, so either may be the nearer.", "The real crystal may be a metal, without these band edges.", "The magnetic cell is twice as large as the crystal's primitive cell. That folds the bands, so the next band can be the same one, brought from another wavevector.", "The remaining notes are on the crystal's structure and ground state.", "The magnetic order is undecided, since the lowest states are too close to rank with confidence.", "The ground state's band edges weren't searched for again with spin–orbit coupling, so its gap with that may be too wide."], "on_the_method": {"known_error": "We have no test on magnets or on bands as narrow as its electrons' and holes', whose masses depend strongly on the functional and the U, and whose real carriers often hop as small polarons."}}, "run_times": {"this_property": ["r²SCAN+U single point with band energies, 7 runs (72 atoms, 108 k-points, spin-polarised): from 91 s (bands at 1 k-point) to 11 min (bands at 160 k-points) on 16 vCPUs (AMD EPYC), summing to 46 min.", "BoltzTraP2, band interpolation and Boltzmann transport (72 atoms, 34 bands, 84 irreducible k-points): 5 s on 4 vCPUs (AMD EPYC).", "Together these used 12 vCPU-hours."]}}